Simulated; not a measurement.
{"series": "Selective deposition: Ru(EtCp)₂ [bis(ethylcyclopentadienyl)ruthenium], after AcOH [acetic acid], on two surfaces. The first is bare Ru(0001), and the second is each member in turn", "what_changes": "the second surface", "about": "These values are gathered from the members' own records, and the series may have further members that aren't given here. A pair of members is compared in the methods that have both. The methods disagree on it if two put it in opposite orders, each by more than any stated margin, and it's otherwise too close to tell if one is within that margin. Signs are counted likewise. A percentage is null where the mean size is within the margin. Agreement between methods doesn't show that they're right.", "quantities": [{"quantity": "the inhibitor's binding energy on the first clean surface less that on the second, in eV, which is negative where the first binds it more strongly", "methods_and_checks": ["Plane-wave PAW DFT, on periodic slabs. Learned potentials quenched any glass and proposed the poses and paths, and r²SCAN+rVV10 refined the lowest, so it gives the structures, bond lengths and charges. The other functionals' energies are single points on those structures, with hybrids only where the slab has a gap. A lower pose or path may exist, and only a few sorts of first reaction were searched. This method's transition states missed our check against measurements: r²SCAN+rVV10 put 18 of 19, mostly of small molecules on silicon and metals, lower against the gas than experiments do, and was off by 0.38 eV on average (76% of their mean size, or 3.7 decades in a rate at 250 °C), and rev-vdW-DF2 by 0.30 eV (59%). A second check judged r²SCAN+rVV10's mean errors by pass marks that we fixed beforehand. Its measurements are mostly of small molecules, and its desorptions mostly of weakly bound ones, near 200 K. The 55 free-energy barriers to desorption from metals were 22% off, mostly too high, which passes, but is no better than guessing one value for all (rev-vdW-DF2 was 30% off, mostly too low, and misses). Without Au and Ag r²SCAN+rVV10's error is 32%, which would miss. The 31 on bare oxides and graphite were 18% off, which passes (rev-vdW-DF2 was 29% off, and misses). The 20 prefactors of desorption were 1.5 decades off, mostly too high, which only just passes, but is no better than guessing one value for all. The 16 free-energy barriers to a first reaction on metals were 26% off, mostly too low, which misses (rev-vdW-DF2 was 26% off, mostly too low, and misses). The 14 free-energy barriers to a layer's decomposition on metals were 51% off, mostly too high, which misses, and is no better than guessing one value for all (rev-vdW-DF2 was 50% off, and misses). The worst was four times too high, in a perfect layer that left its fragments no free site, and 3 more layers gave no value. The 10 chances that a precursor reacts at a collision were 4.2 decades off, too high in 8, which misses, and is no better than guessing one value for all (rev-vdW-DF2 was 4.0 decades off, too high in 8, and misses). About half of those references are our estimates from the dose that saturates a face, whereas the calculation is for its best site. The 12 chances that H₂ or CH₄ reacts at a collision with a metal were 1.6 decades off, too high in 12, which passes (rev-vdW-DF2 was 1.0 decades off, too high in 10, and passes). The 43 full layers' densities were 27% off, which misses. On metals the outcome was right for 42 of 43 molecules that react on heating, and 18 of 27 that leave whole, which misses. Another 5 of its slowest cases hadn't ended. No rate was checked for a precursor of Mo, Ru or Hf, on a native oxide, or for any precursor on a layer. These are calculated steps on ideal slabs, and no forecast of whether or where a film grows, even where the methods agree. A rule that we built on such steps called 22 of 50 published cases of selective deposition rightly (44%), where always saying “no selectivity” gets 25."], "members": [{"member": "amorphous SiO₂ with 4.1 OH per nm²", "r²SCAN+rVV10": -0.01, "rev-vdW-DF2": 0.13, "optB88-vdW": 0.24}, {"member": "amorphous Ta₂O₅ with 4.7 OH per nm²", "r²SCAN+rVV10": 0.45, "rev-vdW-DF2": 0.5, "optB88-vdW": 0.64}, {"member": "amorphous TiO₂ with 4.1 OH per nm²", "r²SCAN+rVV10": 0.24, "rev-vdW-DF2": 0.25, "optB88-vdW": 0.33}, {"member": "hydroxylated monoclinic ZrO₂(-111), with 4.5 bridging OH per nm²", "note": "Its binding on ZrO₂ has these doubts. The face has rearranged under the bound molecule, in that 1 of its Zr–O bonds parted. The binding includes that, and no barrier to it was searched for.", "r²SCAN+rVV10": 0.43, "rev-vdW-DF2": 0.44, "optB88-vdW": 0.53}]}]}